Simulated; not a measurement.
{"formula": "YbMoO4Cl", "space_group": "P-1", "property": "electric field gradients and quadrupole couplings", "method": {"name": "r²SCAN", "program": "dft", "known_error": "In our tests on 74 crystals, none a known magnet or with a U, 83 quadrupole couplings lay typically 10% from the measured ones, but small ones can be far off, and in four salts with nearly degenerate d orbitals Fe's Mössbauer splittings were mostly 1.6 to 3 times too large."}, "notes": ["The gradients are for atoms at rest. Vzz is the tensor's principal value of largest size. A coupling is the size of eQVzz/h, for the isotope's tabulated quadrupole moment Q (Stone, IAEA, INDC(NDS)-0833, 2021). A site's number counts its element's sites in the structure's order.", "Spin–orbit coupling is left out, which can move the gradients at and beside Yb. In our tests it moved some heavy elements' by next to nothing, and Bi's in Bi₂Se₃ by over half.", "The gradients are those of the magnetic state, whose order, uneven filling of the orbitals or slight distortion can give a site a gradient or an asymmetry that the structure's symmetry forbids. Where it makes a site's atoms differ, the largest is given. An NQR line leaves out the hyperfine field of that order, which would split it.", "The remaining notes are on the crystal's structure and ground state.", "r²SCAN binds trivalent Yb too weakly, by about 0.6 eV for each Yb atom beyond its usual error, and divalent YbCl₂ by 0.4, in our tests against measurement. It also puts Yb's filled 4f levels too high, which narrows the gap of a compound of divalent Yb or closes it.", "Beside the open 4f shell of trivalent Ce, Eu or Yb, the gap in r²SCAN usually opens at the 4f levels, and was 4 to 8 times too narrow in our tests on five oxides.", "r²SCAN can choose the wrong magnetic order, or give one to a crystal that really has none."], "caution": "Some of these results are doubtful; see the notes after them.", "structure": {"cell": {"a": 5.9, "b": 6.506, "c": 6.856, "alpha": 73.89, "beta": 77.69, "gamma": 70.92}, "sites": [["Yb", "2i", 0.2424, 0.2006, 0.3657], ["Mo", "2i", 0.3815, 0.356, 0.7643], ["O", "2i", 0.0944, 0.5201, 0.6989], ["O", "2i", 0.3608, 0.251, 0.0292], ["O", "2i", 0.4197, 0.4775, 0.3077], ["O", "2i", 0.475, 0.1312, 0.63], ["Cl", "2i", 0.0007, 0.9652, 0.2716]], "relaxed_in": "r²SCAN", "starting_structure": "a calculated one from the Materials Project"}, "values": {"sites": {"Yb": {"Vzz_1e21_V_per_m2": null}, "Mo": {"Vzz_1e21_V_per_m2": 3.31, "asymmetry": 0.74, "isotope": "95Mo", "quadrupole_coupling_size_MHz": 1.76, "highest_NQR_line_MHz": 0.487}, "O1": {"Vzz_1e21_V_per_m2": 2.8, "asymmetry": 0.94, "isotope": "17O", "quadrupole_coupling_size_MHz": 1.73, "highest_NQR_line_MHz": 0.463}, "O2": {"Vzz_1e21_V_per_m2": 2.69, "asymmetry": 0.42, "isotope": "17O", "quadrupole_coupling_size_MHz": 1.66, "highest_NQR_line_MHz": 0.484}, "O3": {"Vzz_1e21_V_per_m2": 2.97, "asymmetry": 0.56, "isotope": "17O", "quadrupole_coupling_size_MHz": 1.84, "highest_NQR_line_MHz": 0.523}, "O4": {"Vzz_1e21_V_per_m2": 3.7, "asymmetry": 0.84, "isotope": "17O", "quadrupole_coupling_size_MHz": 2.29, "highest_NQR_line_MHz": 0.622}, "Cl": {"Vzz_1e21_V_per_m2": -4.62, "asymmetry": 0.67, "Vzz_axis": "at 88° to its shortest bond (to Yb)", "isotope": "35Cl", "quadrupole_coupling_size_MHz": 9.13, "highest_NQR_line_MHz": 4.89}}}, "ground_state": {"method": "r²SCAN", "program": "dft", "energy_above_hull_meV_per_atom": 0, "magnetic_order": "ferromagnetic", "kind_of_order_is_decided_in_this_method": false}, "notes_on_the_results": {"notes": ["In 10²¹ V/m², Vzz comes out as −10.8 (asymmetry 0.29) at Yb. That isn't given as a value, since the f shell may be partly filled, and this calculation can't be relied on for which of its orbitals are filled.", "By Löwdin's projections, Cl's p orbital along the axis of Vzz holds 1.86 electrons, and the two across it 1.79 each on average. These counts move charge from anions to cations, so they compare only between sites with like neighbours, and to about 0.03 electron. In our tests an imbalance of under 0.2 electron followed the gradient poorly.", "Where the asymmetry is near 1, Vzz's sign and axis say little.", "The remaining notes are on the crystal's structure and ground state.", "The crystal's relaxation began in space group C2/m with 14 atoms in the primitive cell, and didn't keep that symmetry.", "Learned potentials relaxed some other structures of this formula and put them higher, and DFT didn't calculate them, so one may still be lower.", "The magnetic order is undecided, since the lowest states are too close to rank with confidence."]}, "run_times": {"this_property": ["r²SCAN single point with electric field gradients (28 atoms, 108 k-points, spin-polarised): 4.2 min on 16 vCPUs (AMD EPYC).", "r²SCAN single point (28 atoms, 108 k-points, spin-polarised): 5.3 min on 16 vCPUs (AMD EPYC).", "Together these used 2.6 vCPU-hours."]}}